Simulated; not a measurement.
{"film": "amorphous In–Ga–Zn oxide (In:Ga:Zn = 2:1:3)", "defect": "an oxygen vacancy", "method": "Plane-wave PAW DFT in VASP 6.6.1, with the potentials In_d, Ga_d_GW, Zn, O and H, at 450 eV, in a periodic amorphous cell of about 72 metal atoms, made self-consistent at the one k-point (¼, ¼, ¼). Each run begins with a rough one in PBEsol, which in a charged cell gives a BRMIX warning, as it starts from neutral atoms. Every run is a single point at a structure that r²SCAN relaxed in our DFT code, in a cell that a learned potential had quenched. A defect's structure is a minimum from a search about one site. It needn't be the lowest there, nor its charge the stable one. The cell has one defect for about 100 O, and a uniform background cancels any charge. Its O are matched to the perfect film's by the least movement, which also names any vacant site, and a distance from the defect is from the nearest of that site and its H. r²SCAN and LAK are meta-GGAs, and HSE06 is a screened hybrid. A quadrupole coupling, as NMR sees it, is C_Q = eQV_zz/h, where V_zz is the largest principal value in size of the electric field gradient at the nucleus, with the atoms at rest and no spin. η is that tensor's asymmetry, from 0 to 1, and near 1 the sign of C_Q means little. Q is 2.85783 for ²H, −25.58 for ¹⁷O, 772 for ¹¹⁵In, 107 for ⁷¹Ga and 122 for ⁶⁷Zn, in mb (Pyykkö, Mol. Phys. 116, 1328, 2018), the last good to 8%. The cores are frozen, so their polarisation is left out. The atoms described are any H, any hydroxyl's O, the nearest metal to any H on metal and, where electrons are trapped, the nearby metal or pair of metals whose spheres gain most s electrons in r²SCAN. Beside an H, those must also match the metals that hold the electrons in our DFT code. If that leaves no O or no metal, the most changed one is added, which is that within 4 Å whose 1s level the defect moves most, up or down. In, Ga and Zn count as bonded to O within 2.65, 2.35 and 2.5 Å, and to H within 2.45, 2.2 and 2.25, and H to O within 1.3.", "film's_making": "The film is modelled by 7 cubic, periodic and stoichiometric cells of 162 atoms, with no surface and no hydrogen of their own. A learned potential cooled each from a melt, at 10 K/ps from 1,900 to 700 K, at no pressure. 3 more of this film's cells were dropped for beginning to crystallise. r²SCAN relaxed the cells to zero pressure, though a cube keeps a shear stress of about 1 GPa, and aged them: it put a vacancy (neutral, and +2) or a proton at each O, or a hydride beside each metal atom, relaxed, undid that and relaxed again, and kept any form that was over 0.04 eV lower with no O–O or metal–metal bond. A wider search can still find lower ones. A sputtered or ALD film isn't made so, and its structure may differ.", "known_errors": "Against PySCF's r²SCAN with all electrons in 11 small molecules, the gradients at In, Ga and Zn were on average 10 to 12% too small with the usual potentials, and 2 to 4% with semicore ones, which free the next s and p shells. With either they were about 4% too small at O, and 3% too large at H. In four cells of amorphous InGaZnO₄, semicore potentials raised In's by 10%, Ga's by 9% and Zn's by 4%. No value here is corrected for that. In five defects' cells with the usual potentials, a cutoff of 600 eV or four k-points moved an element's in r²SCAN by under 1% on average. No larger cell was tried, and no second code has repeated a film.", "lab_check": "Against seven measured couplings of Zn, Ga and O in crystalline oxides and hydroxides, r²SCAN's median miss was 20%, which misses our bar of 15%, LAK's 20% and HSE06's 18%. r²SCAN's were 20 to 26% too small at three Ga, 43% at the one Zn, and up to 17% too large at three O. With semicore potentials, which we tried afterwards, its median miss was 18%. We found none at In or H, or in a film.", "series": "Quadrupole couplings: oxygen vacancies in amorphous In–Ga–Zn oxide (In:Ga:Zn = 2:1:3)", "cell": {"name": "cell 6, site 121", "atoms_with_no_defect": "In24 Ga12 Zn36 O90", "side_Å": 12.56, "film's_density_g/cm³": 6.06}, "charge": "+2", "metals_about_the_vacant_site_in_the_perfect_film": "In2Zn", "atoms_within_4_Å_of_the_defect_or_described_below,_by_their_numbers_in_this_cell,_xyz_in_Å": "the vacant site: 0.00 0.00 0.00; In 12: 1.24 -1.67 -1.08; In 1: -0.47 2.02 -1.33; O 113: -2.61 -0.49 -0.07; O 96: 1.40 2.31 -0.48; O 103: -1.17 0.42 -2.49; Zn 47: -2.04 -0.94 1.66; O 104: 2.77 -0.47 0.02; Ga 31: -2.07 -1.05 -1.73; Ga 27: -0.11 0.98 2.83; O 85: 1.16 -2.66 0.83; O 138: 1.62 -0.26 -2.56; O 151: -0.78 -2.44 -1.68; O 86: -1.87 1.13 2.15; Zn 70: 2.81 1.18 -1.25; O 89: -0.74 -1.03 3.09; O 125: -2.08 2.64 -0.26; O 156: 1.60 0.14 2.99; Zn 69: 1.32 -1.79 2.64; O 77: 0.31 2.71 2.12; Zn 41: 3.14 0.29 1.80; Ga 30: 1.81 3.04 1.17; In 21: -3.55 1.35 0.65", "about_this_form": ["The perfect film here is a lower form of the cell, to which the search for this defect led."], "nuclei": [{"nucleus": "¹⁷O of atom 113", "is": "the most changed O within 4 Å", "neighbours_(and_how_many_O_each_metal_has)": "Ga at 1.84 Å (4 O), Zn at 1.87 Å (4 O), In at 2.19 Å (6 O)", "from_the_defect_Å": 2.65, "in_the_perfect_film": "Ga at 1.93 Å (4 O), Zn at 1.95 Å (4 O), Zn at 2.07 Å (4 O), In at 2.38 Å (6 O)", "moved_from_there_Å": 0.44, "in_the_perfect_film_in_r²SCAN": {"C_Q_MHz": 2.89, "η": 0.61}, "C_Q_MHz": {"r²SCAN": 5.14, "LAK": 4.82, "HSE06": 5.35}, "η": {"r²SCAN": 0.55, "LAK": 0.52, "HSE06": 0.59}}, {"nucleus": "¹¹⁵In of atom 12", "is": "the most changed metal within 4 Å", "neighbours": "O at 2.08, 2.08, 2.15, 2.23 and 2.25 Å; nearest metal Ga at 2.91 Å", "from_the_defect_Å": 2.35, "in_the_perfect_film": "O at 2.11, 2.13, 2.16, 2.18, 2.27 and 2.38 Å; nearest metal Ga at 2.95 Å", "moved_from_there_Å": 0.24, "in_the_perfect_film_in_r²SCAN": {"C_Q_MHz": 229, "η": 0.41}, "C_Q_MHz": {"r²SCAN": -237, "LAK": -234, "HSE06": -251}, "η": {"r²SCAN": 0.31, "LAK": 0.3, "HSE06": 0.33}}], "other_atoms_within_4_Å": {"columns": "the atom (and its neighbours), its distance from the defect in Å, C_Q in MHz in the perfect film in r²SCAN, the same here in r²SCAN, LAK and HSE06, and η here in r²SCAN", "rows": ["In 1 (4 O, was 5 O) 2.46 230 244 240 258 0.55", "O 96 (InGaZn2) 2.75 -2.72 -4.33 -4.15 -4.54 0.85", "O 103 (In2GaZn) 2.78 -3.69 4.48 4.26 4.64 0.77", "Zn 47 (4 O) 2.80 25.5 35.8 36.3 -37.1 0.99", "O 104 (InGaZn2) 2.81 1.73 -2.74 -2.60 -2.88 0.49", "Ga 31 (4 O) 2.90 -9.7 12.5 12.4 13.0 0.78", "Ga 27 (5 O) 2.99 -14.4 -13.8 -14.1 -14.5 0.17", "O 85 (InGaZn2) 3.02 1.72 1.68 1.69 1.74 0.77", "O 138 (In2Zn2) 3.04 3.54 3.86 3.62 4.09 0.49", "O 151 (InGaZn2) 3.07 3.05 3.33 3.18 3.50 0.43", "O 86 (In2GaZn2) 3.07 4.11 3.33 3.21 3.41 0.92", "Zn 70 (5 O) 3.30 33.1 35.2 36.0 35.2 0.24", "O 89 (In2GaZn2) 3.34 4.33 3.48 3.40 3.58 0.79", "O 125 (In3Zn) 3.37 2.66 -3.17 -2.98 -3.33 0.43", "O 156 (GaZn3) 3.39 -3.41 -3.05 -2.96 -3.16 0.88", "Zn 69 (5 O) 3.46 14.8 17.3 17.5 17.6 0.77", "O 77 (InGa2) 3.46 4.96 4.76 4.47 4.97 0.07", "Zn 41 (4 O) 3.63 19.3 18.7 19.0 18.8 0.51", "Ga 30 (4 O) 3.73 -10.3 -13.7 -13.6 -14.2 0.46", "In 21 (6 O) 3.85 244 -132 -132 -141 0.77"]}, "run_times": ["r²SCAN ground state, with core levels and field gradients, in VASP, 2 runs (161 to 162 atoms): 610 to 656 s each on 16 vCPUs (AMD EPYC).", "LAK ground state, with core levels and field gradients, in VASP (161 atoms): 840 s on 16 vCPUs (AMD EPYC).", "HSE06 ground state, with core levels and field gradients, in VASP (161 atoms): 3,463 s on 16 vCPUs (AMD EPYC)."]}